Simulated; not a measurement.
{"property": "hyperfine couplings of a paramagnetic defect, as ESR and ENDOR would see them", "host": "germanium", "formula": "Ge", "defect": "Hg on a site of Ge", "symbol": "Hg_Ge", "charge": 0, "spin_S": "1", "method": "Every coupling is calculated by DFT, and not measured, in the plane-wave PAW program VASP 6.6.1 (a patched build), with the tensors as in Szász, Hornos, Marsman and Gali (Phys. Rev. B 88, 075202). Each is under its method's name: the screened hybrid HSE06; DD-PBE0, an unscreened hybrid with a share of 1/ε∞ = 0.065 of exact exchange (with ε∞ from HSE06 in our DFT code); the meta-GGA r²SCAN; or the GGA PBEsol. With less exact exchange a trapped carrier tends to spread further. The cell has 216 sites, on the measured lattice (at 298 K, doi:10.1107/S0021889875010965), with one mean-value k-point, a cutoff of 400 eV and the PAW files Ge_GW and Hg. The starting structure and the spin came from an earlier search over sites, shapes and spins, in r²SCAN and HSE06 in our DFT code. HSE06 relaxed it at that spin, aiming at forces under 0.05 eV/Å. Each method was then made self-consistent at that one structure and spin, from HSE06's orbitals. To show the one k-point's error, which is probably smaller in the hybrids, PBEsol was also run on a 2×2×2 Monkhorst–Pack mesh. It leaves out the frozen core's polarisation at Ge and Hg. No quadrupole coupling is given for Ge, as the field gradient there depends too much on the PAW file or on spin–orbit coupling. No zero-field splitting is given, since this method can't give one for spins on heavier atoms or on separate anions. The calculation is scalar-relativistic, with no spin–orbit coupling, and so has no g shift and no orbital term. It has no vibrations either. Nuclear spins, moments and abundances are from EasySpin's table, after Stone (IAEA INDC(NDS)-0658 and 0650).", "lab_check": "For nuclei other than transition-metal guests' own, the method passed its check against 73 measured couplings of 45 centres: HSE06's median error in a coupling's size was 7%, with 65 within 30%. DD-PBE0's was 7%, r²SCAN's 10% and PBEsol's 19%. HSE06's median error in 16 measured quadrupole couplings' sizes was 8%, and 58 of 71 centres had the point group of their source's model. Signs weren't checked, and many of the measured values were read from abstracts or from others' tables. Another 8 measured centres have no finished calculation.", "known_error": "In tests in HSE06 on a few centres, the largest coupling of the atom with the most spin changed by up to 7% in a cell twice as large (5 centres, in SiC, AlN, Si₃N₄ and HfO₂), by up to 3% with a higher cutoff and finer grids (9 centres), and by under 1% when relaxed further (10). In the first two of those tests, weaker couplings changed by up to 11% and 6%. All of those were at the Γ point. For five more centres in smaller cells of InGaZnO₄, In₂O₃ and ZnO, three of them at a mean-value point, the higher cutoff and finer grids changed none by over 4%. In narrower gaps the spin reaches further, and the errors are larger: for Se⁺ in Si, in PBEsol, 512 sites on a mesh changed the nearest Si's coupling by about 20%, and a weaker one by over a factor of two. Each PAW file was tested on a few small radicals or free ions, against all-electron X2C in PySCF in the same functional, with the coupling's operator by our own code. Each isotope below has VASP's error in a for the worst test with s-like spin, and for the worst with pure p or d spin, whose a comes from polarisation alone, where there was such a test. Those errors are percentages of the all-electron HSE06 value, and a positive one lies on the side away from zero. With p or d spin, much of r²SCAN's and PBEsol's difference from HSE06 in a is this error in the core's treatment, so b and the atoms' spins compare the functionals more fairly. The field gradients weren't tested in that way. Quadrupole couplings of B, Zn, Ga, Ge and In may be somewhat off. Searching 47 defects again, with three times the random moves, found a state that was over 0.1 eV lower at 5 of their 154 stable charges (3%), all in oxides.", "definitions": "Couplings are for H = S·A·I, with the state's whole spin S, and include the sign of the isotope's magnetic moment. The isotropic part a is the contact term. The axial part b is half of the dipolar principal value of largest size, so an axial tensor has a + 2b along its axis and a − b across it. At g = 2, 28.0 MHz splits a line by 1 mT. Vzz is the electric field gradient's principal value of largest size, and η is |Vxx − Vyy|/|Vzz|. In the methods other than HSE06, b and Vzz are from the principal values whose axes lie nearest to HSE06's. An atom's spin is the net spin, in electrons, of all the space that is nearer to it than to any other atom, so a vacancy's is shared among its neighbours. The parts by angular momentum are those within its PAW sphere, which misses much of a diffuse orbital and can take in some of a neighbour's. Places are in Å from the defect's middle. They and the axes are in the Cartesian frame of the primitive cell below. A small v is a vacancy.", "notes": ["Another state, with S = 0, was relaxed too, and in HSE06 lies 0.04 eV above this one, which is too close to tell which is the ground state.", "In HSE06 17% of the net spin lies on the half of the cell's atoms that are furthest from the defect and from its main spins, so its couplings probably depend on the cell's size.", "In PBEsol on the mesh a level is partly filled, or a filled one lies above an empty one, so there the state isn't a gapped ground state at this spin.", "In PBEsol the largest coupling of the atom with the most spin differs between the one k-point and the mesh by 37% of the larger, so the other methods' values may be rough too.", "The a of Hg is rough here, as it leaves out the core's polarisation. VASP's term for that is 13% of it in PBEsol."], "structure_in_HSE06": {"in_words": "One Hg lies on a 4-fold site of Ge, with 4 Ge at 2.50 to 2.57 Å.", "atoms_as_element_x_y_z_spin": ["Hg 0.00 0.00 0.00 0.20", "Ge 1.44 1.44 -1.44 0.01", "Ge -1.52 -1.52 -1.40 0.19", "Ge -1.52 1.40 1.52 0.19", "Ge 1.40 -1.52 1.52 0.19"]}, "spin_on_all_atoms_by_element": {"HSE06": {"Ge": 1.8, "Hg": 0.2}, "DD-PBE0": {"Ge": 1.84, "Hg": 0.16}, "r²SCAN": {"Ge": 1.83, "Hg": 0.17}, "PBEsol": {"Ge": 1.86, "Hg": 0.14}, "PBEsol on the mesh": {"Ge": 1.87, "Hg": 0.13}}, "isotopes": {"¹⁹⁹Hg": {"I": "1/2", "γ/2π_MHz/T": 7.712, "natural_abundance_percent": 16.87, "tests_on_radicals": {"with s-like spin": {"all_electron_a_in_HSE06_MHz": 6331, "VASP's_error_percent": {"HSE06": 7, "r²SCAN": 8, "PBEsol": 13}}, "VASP's_error_in_b_in_HSE06_percent": 9}}, "⁷³Ge": {"I": "9/2", "γ/2π_MHz/T": -1.49, "Q_barn": -0.19, "natural_abundance_percent": 7.73, "tests_on_radicals": {"with s-like spin": {"all_electron_a_in_HSE06_MHz": -209, "VASP's_error_percent": {"HSE06": 1, "r²SCAN": -2, "PBEsol": 1}}, "with pure p spin": {"all_electron_a_in_HSE06_MHz": -60.2, "VASP's_error_percent": {"HSE06": -3, "r²SCAN": -14, "PBEsol": 0}}, "VASP's_error_in_b_in_HSE06_percent": 1}}}, "about_the_shells": "No symmetry was imposed on the runs. The approximate point group has those of the crystal's operations that keep the nearby atoms within 0.07 Å (0.2 Å in a flexible network, if its bonds match), and the main spins and their couplings within 15%, in HSE06 or on a mesh if one was run. Spins and tensors are averaged over it, since the supercell and its k-point often have less symmetry than the defect. Where they split like nuclei by more than that, the group found is too low. A shell is the nuclei of one element that lie about as far from the defect's middle and whose principal values match within about 5% of the largest, by symmetry or by chance. Its values are their mean, and its place, neighbours and axis are those of one of them. Only the defect's own atoms, those with the most spin and the most strongly coupled are given, and none that lies nearly as close to the defect's image in the next cell. The values are for one frozen structure, whose spin can be gathered on fewer atoms than ESR finds. A real centre that hops or tunnels between like distortions shows their average, and one on another of the host's sites may differ.", "approximate_point_group": "C3v", "shells": [{"nucleus": "¹⁹⁹Hg", "count": 1, "role": "the defect's own and the one with the most spin in HSE06", "caution": "Some of these results are doubtful; see the notes after them.", "place_Å": "0.00 0.00 0.00", "neighbours": "4 Ge at 2.50 to 2.57 Å", "spin_on_each_atom": {"HSE06": 0.196, "DD-PBE0": 0.157, "r²SCAN": 0.171, "PBEsol": 0.135, "PBEsol on the mesh": 0.132}, "spin_in_its_sphere_in_HSE06": {"s": -0.007, "p": 0.105, "d": 0.026}, "isotropic_a_MHz": {"HSE06": -360, "DD-PBE0": -185, "r²SCAN": -343, "PBEsol": -88.0, "PBEsol on the mesh": -89.1}, "axial_b_MHz": {"HSE06": -59.0, "DD-PBE0": -45.5, "r²SCAN": -51.8, "PBEsol": -38.1}, "principal_values_in_HSE06_MHz": [-478, -301, -301], "axis_of_b_in_HSE06": "0.58 0.58 -0.58", "notes_on_the_results": {"caution": ["Between the one k-point and the mesh, PBEsol differs by over a third in this shell's largest hyperfine coupling, so every method is rough there."]}}, {"nucleus": "⁷³Ge", "count": 3, "place_Å": "1.40 -1.52 1.52", "from_the_nearest_atom_with_the_most_spin_Å": 2.57, "neighbours": "3 Ge at 2.42 to 2.44 Å and 1 Hg at 2.57 Å", "spin_on_each_atom": {"HSE06": 0.19, "DD-PBE0": 0.146, "r²SCAN": 0.164, "PBEsol": 0.122, "PBEsol on the mesh": 0.099}, "spin_in_its_sphere_in_HSE06": {"s": 0.009, "p": 0.103, "d": 0.003}, "isotropic_a_MHz": {"HSE06": -11.8, "DD-PBE0": -8.96, "r²SCAN": -10.9, "PBEsol": -8.42, "PBEsol on the mesh": -5.91}, "axial_b_MHz": {"HSE06": -5.22, "DD-PBE0": -3.86, "r²SCAN": -4.56, "PBEsol": -3.11, "PBEsol on the mesh": -2.35}, "principal_values_in_HSE06_MHz": [-22.3, -6.87, -6.38], "axis_of_b_in_HSE06": "0.65 -0.54 0.54"}, {"nucleus": "⁷³Ge", "count": 1, "caution": "Some of these results are doubtful; see the notes after them.", "place_Å": "1.44 1.44 -1.44", "from_the_nearest_atom_with_the_most_spin_Å": 2.5, "neighbours": "3 Ge at 2.43 Å and 1 Hg at 2.50 Å", "spin_on_each_atom": {"HSE06": 0.006, "DD-PBE0": 0.011, "r²SCAN": 0.004, "PBEsol": 0.013, "PBEsol on the mesh": 0.066}, "spin_in_its_sphere_in_HSE06": {"s": -0.003, "p": -0.001, "d": 0.004}, "isotropic_a_MHz": {"HSE06": 5.79, "DD-PBE0": 3.58, "r²SCAN": 4.33, "PBEsol": 2.44, "PBEsol on the mesh": -2.57}, "axial_b_MHz": {"HSE06": 0.24, "DD-PBE0": 0.2, "r²SCAN": 0.27, "PBEsol": 0.19, "PBEsol on the mesh": -1.48}, "principal_values_in_HSE06_MHz": [6.28, 5.55, 5.55], "axis_of_b_in_HSE06": "0.58 0.58 -0.58", "notes_on_the_results": {"caution": ["Between the one k-point and the mesh, PBEsol differs by over a third in this shell's largest hyperfine coupling, so every method is rough there."]}}, {"nucleus": "⁷³Ge", "count": 6, "place_Å": "4.22 -4.29 1.45", "from_the_nearest_atom_with_the_most_spin_Å": 6.19, "neighbours": "4 Ge at 2.45 Å", "spin_on_each_atom": {"HSE06": 0.035, "DD-PBE0": 0.032, "r²SCAN": 0.033, "PBEsol": 0.029, "PBEsol on the mesh": 0.021}, "spin_in_its_sphere_in_HSE06": {"s": 0.002, "p": 0.021, "d": 0.001}, "isotropic_a_MHz": {"HSE06": -1.82, "DD-PBE0": -1.59, "r²SCAN": -2.48, "PBEsol": -1.81, "PBEsol on the mesh": -1.31}, "axial_b_MHz": {"HSE06": -1.12, "DD-PBE0": -0.96, "r²SCAN": -1.05, "PBEsol": -0.85, "PBEsol on the mesh": -0.57}, "principal_values_in_HSE06_MHz": [-4.07, -0.76, -0.64], "axis_of_b_in_HSE06": "0.67 -0.60 0.43"}, {"nucleus": "⁷³Ge", "count": 3, "place_Å": "1.38 -4.30 4.30", "from_the_nearest_atom_with_the_most_spin_Å": 6.24, "neighbours": "4 Ge at 2.44 to 2.45 Å", "spin_on_each_atom": {"HSE06": 0.022, "DD-PBE0": 0.02, "r²SCAN": 0.021, "PBEsol": 0.019, "PBEsol on the mesh": 0.019}, "spin_in_its_sphere_in_HSE06": {"s": 0.001, "p": 0.013}, "isotropic_a_MHz": {"HSE06": -1.39, "DD-PBE0": -1.18, "r²SCAN": -1.79, "PBEsol": -1.27, "PBEsol on the mesh": -0.88}, "axial_b_MHz": {"HSE06": -0.71, "DD-PBE0": -0.62, "r²SCAN": -0.68, "PBEsol": -0.55, "PBEsol on the mesh": -0.51}, "principal_values_in_HSE06_MHz": [-2.81, -0.72, -0.64], "axis_of_b_in_HSE06": "0.65 -0.54 0.54"}, {"nucleus": "⁷³Ge", "count": 6, "place_Å": "2.80 -0.04 2.87", "from_the_nearest_atom_with_the_most_spin_Å": 4.01, "neighbours": "4 Ge at 2.44 to 2.46 Å", "spin_on_each_atom": {"HSE06": 0.037, "DD-PBE0": 0.034, "r²SCAN": 0.033, "PBEsol": 0.033, "PBEsol on the mesh": 0.025}, "spin_in_its_sphere_in_HSE06": {"s": 0.001, "p": 0.02, "d": 0.003}, "isotropic_a_MHz": {"HSE06": -0.38, "DD-PBE0": -0.63, "r²SCAN": -1.62, "PBEsol": -1.05, "PBEsol on the mesh": -0.67}, "axial_b_MHz": {"HSE06": -1.03, "DD-PBE0": -0.88, "r²SCAN": -0.93, "PBEsol": -0.78, "PBEsol on the mesh": -0.47}, "principal_values_in_HSE06_MHz": [-2.44, 0.82, 0.49], "axis_of_b_in_HSE06": "0.67 0.29 0.69"}, {"nucleus": "⁷³Ge", "count": 3, "place_Å": "-0.03 -2.90 2.90", "from_the_nearest_atom_with_the_most_spin_Å": 4.1, "neighbours": "4 Ge at 2.42 to 2.45 Å", "spin_on_each_atom": {"HSE06": 0.009, "DD-PBE0": 0.01, "r²SCAN": 0.008, "PBEsol": 0.011, "PBEsol on the mesh": 0.021}, "spin_in_its_sphere_in_HSE06": {"s": -0.001, "p": 0.003, "d": 0.002}, "isotropic_a_MHz": {"HSE06": 1.35, "DD-PBE0": 0.78, "r²SCAN": 0.33, "PBEsol": 0.47, "PBEsol on the mesh": 0.0}, "axial_b_MHz": {"HSE06": -0.26, "DD-PBE0": -0.24, "r²SCAN": -0.23, "PBEsol": -0.22, "PBEsol on the mesh": -0.4}, "principal_values_in_HSE06_MHz": [1.82, 1.4, 0.82], "axis_of_b_in_HSE06": "-0.29 0.68 -0.68"}, {"nucleus": "⁷³Ge", "count": 3, "place_Å": "0.01 2.83 -2.82", "from_the_nearest_atom_with_the_most_spin_Å": 3.99, "neighbours": "4 Ge at 2.43 to 2.46 Å", "spin_on_each_atom": {"HSE06": 0.016, "DD-PBE0": 0.016, "r²SCAN": 0.017, "PBEsol": 0.016, "PBEsol on the mesh": 0.021}, "spin_in_its_sphere_in_HSE06": {"s": 0.001, "p": 0.011}, "isotropic_a_MHz": {"HSE06": -0.81, "DD-PBE0": -0.73, "r²SCAN": -1.28, "PBEsol": -0.9, "PBEsol on the mesh": -0.42}, "axial_b_MHz": {"HSE06": -0.48, "DD-PBE0": -0.44, "r²SCAN": -0.48, "PBEsol": -0.4, "PBEsol on the mesh": -0.41}, "principal_values_in_HSE06_MHz": [-1.77, -0.41, -0.25], "axis_of_b_in_HSE06": "0.73 -0.49 0.49"}], "agreement_between_methods": {"about": "Each is against HSE06. The overlap is 1 − Σ|s − s′|/Σ(|s| + |s′|) over all atoms, and is 1 where their spins are the same. The counts and the mean are over the shells above that have a principal value of 5 MHz or more in HSE06, and the mean is of the changes' sizes, in the principal value whose axis lies nearest to that of HSE06's largest.", "DD-PBE0": {"overlap_of_the_atoms'_spins": 0.89, "shells_with_the_same_sign_of_a": "3 of 3", "same_strongest_shell": true, "mean_change_in_the_largest_principal_value_percent": 35}, "r²SCAN": {"overlap_of_the_atoms'_spins": 0.93, "shells_with_the_same_sign_of_a": "3 of 3", "same_strongest_shell": true, "mean_change_in_the_largest_principal_value_percent": 13}, "PBEsol": {"overlap_of_the_atoms'_spins": 0.83, "shells_with_the_same_sign_of_a": "3 of 3", "same_strongest_shell": true, "mean_change_in_the_largest_principal_value_percent": 52}}, "host_crystal": {"space_group": "Fd-3m", "primitive_cell_Å": ["0.0000 2.8289 -2.8289", "-2.8285 -2.8288 0.0000", "0.0000 2.8289 2.8289"], "supercell_matrix": [[3, 6, 3], [3, 0, 3], [3, 0, -3]], "nearest_image_Å": 17}, "run_times": ["a rough start in PBEsol or PBEsol+U, an HSE06 relaxation, and the couplings in HSE06 and then in the three other methods, and in PBEsol on a mesh, in VASP (216 atoms): 10,886 s on 32 vCPUs (Intel Xeon).", "a rough start in PBEsol or PBEsol+U and an HSE06 relaxation of the other state, in VASP (216 atoms): 8,467 s on 32 vCPUs (AMD EPYC)."]}